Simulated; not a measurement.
{"formula": "TiV2C2", "space_group": "Immm", "property": "optical response and colour of a metal", "method": {"name": "r²SCAN", "program": "dft", "known_error": "In our tests on 21 metals, its reflectance near 633 nm missed the measured one by 4 percentage points in the median, but by 19 to 28 in copper, TiN and AuAl₂, and in an earlier test by 38 in VN."}, "notes": ["The spectrum is that of independent particles, without local fields or spin–orbit coupling. The free electrons' damping isn't calculated, but taken as 0.1 eV. The transitions between bands are smeared by 0.1 eV, and their lifetimes, which would smooth peaks and dips, are left out.", "A reflectance is a flat surface's at normal incidence, and the colour is that of its mirror reflection in daylight. They and ε are means over polarisations. The film is free-standing and has that mean ε, and the sunlight is AM1.5G. The sphere is far smaller than the wavelength, and a value for a range is a mean over photon energy.", "The lowest plasmon is taken as the first energy at which ε₁ rises through zero with an ε₂ under 2, or under 5 if that zero is sharp. The strongest peak of energy loss can lie far higher. Over 8 eV ε₁ often grazes zero, so the plasmon can be many eV wide, and another zero could have counted. Its energy hasn't been tested against measurement."], "structure": {"cell": {"a": 2.996, "b": 4.008, "c": 9.201}, "sites": [["Ti", "2a", 0, 0, 0], ["V", "4i", 0, 0, 0.3107], ["C", "4j", 0.5, 0, 0.1653]], "relaxed_in": "r²SCAN", "starting_structure": "a calculated one from the Alexandria database"}, "values": {"unscreened_plasma_energy_of_free_electrons_eV": 3.68, "least_unscreened_plasma_energy_over_polarisations_eV": 2.35, "polarisation_of_plasmon_and_onset": "along a", "lowest_plasmon_eV": 12.72, "interband_onset_eV": null, "reflectance_percent": {"450 nm": 47, "550 nm": 54, "633 nm": 52, "650 nm": 51}, "permittivity_at_633_nm": {"ε1": 5.1, "ε2": 22}, "interband_ε2": {"0.5 eV": 42, "0.75 eV": 34, "1 eV": 30, "1.25 eV": 26, "1.5 eV": 23, "2 eV": 22, "3 eV": 11, "5 eV": 11}, "colour_CIELAB": {"L*": 78, "a*": -4, "b*": 7, "C*": 8}, "sunlight_absorbed_by_an_opaque_piece_percent": 46, "daylight_through_a_10_nm_film_percent": 22, "width_of_hyperbolic_range_eV": 0.0, "absorption_of_a_small_sphere_in_water_um2_per_um3": {"400 to 700 nm": 15, "700 to 1350 nm": 5.3}, "mean_interband_ε2_from_800_to_2500_nm": 30}, "ground_state": {"method": "r²SCAN", "program": "dft", "energy_above_hull_meV_per_atom": 13, "magnetic_order": "none"}, "notes_on_the_results": {"notes": ["The free electrons' plasma energy is 3.68 eV (4.2 along a, 4.2 along b and 2.3 along c). The plasmon is given for light polarised along a, where the crystal conducts best. That polarisation's ε₁ first rises through zero at 0.99 eV, but with an ε₂ of 29 that is too damped to count as a plasmon. The lowest zero that is sharp, or has little loss, is the plasmon at 12.72 eV.", "Up to 8 eV, the mean ε₂ of the transitions between bands has a local peak of 15 at 4.0 eV. For light polarised along a, the ε₂ of the transitions between bands is already over 1 at 0.3 eV, the lowest energy that is looked at, so no onset is given. A clear window, in which it stays under 1 just above the plasmon, is looked for only where the plasmon lies under 5 eV.", "At 633 nm, depending on the polarisation, it reflects 55% along a, 52% along b and 48% along c, a contrast of 7 points.", "Between 0.5 and 5 eV, a small sphere of it in water absorbs with its most prominent peak at 2.95 eV, where its cross-section for each volume is 23 μm² per μm³ and ε is 0.59 + 11i for the polarisation that absorbs most. By 5 eV that cross-section has risen further, to 44. The sphere's plasmon needs ε₁ near −3.5 and a small ε₂.", "From 4.14 eV to 5.71 eV, ε₁ is negative for one polarisation and positive for another, and that is the widest of several such stretches. But to count as hyperbolic it has to be larger in size than ε₂ in both, and no such range is 0.05 eV wide. Within that stretch it comes nearest at 4.36 eV, where ε is 3.8 + 11i along a, −4.5 + 14i along b and 0.53 + 14i along c."]}, "run_times": {"this_property": ["r²SCAN single point with independent-particle optics (5 atoms, 1,125 k-points, 34 empty bands): 5.9 min on 4 vCPUs (AMD EPYC)."]}}